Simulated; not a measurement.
{"step": "SiH3CH3* → CH3* + SiH3*", "covered_by": "C6H6*, 3 in the cell, or 1.8 a nm²", "abbreviations": {"C6H6": "benzene, C6H6"}, "face": "tetragonal MoSi₂(112)", "about": "Part of a network of reactions for the thermal atomic layer deposition of MoSi2 on itself. The slab was cut from the crystal at rev-vdW-DF2's lattice (a = 3.215, c = 7.867 Å), and is 8.3 Å thick, with its lowest 57% of atoms held and Si outermost. In rev-vdW-DF2 it had the lowest surface energy of 19 endings of 9 low-index faces that aren't polar, each in its smallest cell, at chemical potentials midway between those of the film's equilibria with its two neighbouring solids. In rev-vdW-DF2's tests of this slab with Cl, CO and an adatom, a finer k-mesh than the energies' moved an energy of adsorption by up to 0.02 eV (1.8%), a wider cell (where the site was the same) by 0.03 eV (2.3%), and more held layers by 0.09 eV (7.4%), where the percentages are of those energies' mean size. Its outer atoms shift off their symmetric places, in patterns that lie within 0.02 eV a cell of one another. The film is taken to be this form of the crystal, though it may grow in another, or be amorphous.", "method": "Plane-wave PAW DFT in our DFT code. rev-vdW-DF2 made the structures and vibrations, from starts that learned potentials proposed, and r²SCAN+rVV10, optB88-vdW and RPBE are single points on those structures. optB88-vdW is close kin to rev-vdW-DF2, so their agreement shows little. RPBE has no dispersion, so it binds large fragments too weakly, to the slab and to each other. A star marks what is adsorbed. Energies are electronic, with no zero-point energy unless they say so. PET-MAD ran with D3 dispersion. The slab is Mo32Si80, with its lowest 64 atoms held, in a cell of 1.65 nm² by 27.5 Å, with a dipole correction. Its k-mesh is 2×2 shifted for structures and 2×2 shifted for energies, which are extrapolated from a Gaussian smearing of 0.2 eV. Each energy had a search for lower electronic states. rev-vdW-DF2's also tested for a magnet, and the other methods have spin only where it found one. In a bond or a structure the slab's atoms are marked (s) and the layer's (l), and z is from the slab's highest atom under the layer alone. Atoms count as bonded within 1.22 times the sum of their covalent radii plus 0.1 Å, and hollows of different stacking aren't told apart. Wavenumbers are with the slab held still, so by the reduced mass the stretch of a bond to one of its atoms is too low, by up to about half where that atom is much the lighter. The layer is held still too, so the stretch of a heavy atom's bond to one of its light atoms can be several times too low. The layer's copies are spectators, and whatever the equation names is added to them. Every structure has that same count, which stay whole on the slab but are arranged anew, and its energy is taken against the layer alone, as its own search arranged it, which needn't be the lowest way. What is added can squeeze the spectators into the rest of a small cell, which can cost more than on a wide face at this coverage. Only a metal atom that is added, bare or in a complex, may bond to spectators, and not if one of its ligands is their like. Any other bond to one counts as another species, and so as another step. Whether such a layer would form, or last at a process's temperature, isn't tested here. Each reactant and product is at its lowest found, in a cell of its own with the whole layer. But SiH3CH3* was sought by landing the free molecule, so a lower form may lie behind a barrier. A path may pass through such a form, and the values still count from the given one.", "the_layer_alone_in_rev-vdW-DF2": {"copies_by_their_bonds": {"C to 1 Si (×2)": 3}}, "search": "The learned potential PET-MAD began 18 scans and 40 guesses with the bonds half made, tried tops in 112 further arrangements of the spectators, and refined the lowest. DFT tried 3 of its lowest paths, and a lower one may exist. Moves between sites, of the spectators too, are taken to be faster than the step.", "known_errors": ["Against 15 barriers of small molecules on Ru, Rh, Ir and NiAl, derived from measurements (three are those of functionals that match molecular beams, one of them RPBE), the mean absolute error was 0.41 eV (46% of the mean size) in rev-vdW-DF2, 0.50 (55%) in r²SCAN+rVV10, 0.35 (39%) in optB88-vdW and 0.16 (18%) in RPBE. On average rev-vdW-DF2 put the 7 from the gas 0.56 eV (77%) too low, the 5 splittings on the surface 0.29 eV (31%) too low and the 3 recombinations 0.28 eV (22%) too high. In rev-vdW-DF2, 29 differences between them of over 0.2 eV (0.87 on average) were 58% off, and 86% had the right sign. So rev-vdW-DF2 missed our pass mark (0.2 eV and 25%, with differences under 50% off and 85% right in sign). RPBE met it. Trends between faces are barely tested. No measured case had a halogen, a precursor or a large ligand, or was on Mo or a silicide.", "That check is of clean faces. Among spectators only two values were checked, water's binding among O on Ru and CO's barrier to burning among O on Rh (with 0.44 of a layer, against the measured 0.5), and the mean absolute error was 0.18 eV (20% of the mean size) in rev-vdW-DF2, 0.33 (37%) in r²SCAN+rVV10, 0.18 (21%) in optB88-vdW and 0.27 (30%) in RPBE. These are too few for a pass.", "A lower arrangement may exist. A fragment that is no step's reactant has seldom had such a start.", "Of 161 random states and tops on covered faces, a search twice as long from another seed found one lower by over 0.1 eV for 29 (18%), by 1.12 eV at most, and only a higher one for 25. It found one for 1 of the 2 that had none.", "In 14 random cases with no spin in the narrower cells, VASP's r²SCAN+rVV10 gave the saddles' heights over their two ends within 0.008 eV of this program's on average (1.0% of their mean size), and 0.04 eV at worst."], "outcome": "The top is a saddle that was converged on DFT's forces, with a negative curvature along its mode. DFT relaxations from its two sides gave the structures before and after it. Those could stop at 0.05 eV/Å, so either may be a shelf and no true minimum.", "top_above_the_reactants_eV": {"covered": {"rev-vdW-DF2": 1.62, "r²SCAN+rVV10": 1.66, "optB88-vdW": 1.74, "RPBE": 1.95, "range": "0.33 eV, 19% of their mean size (0.12 eV without RPBE)"}, "clean": {"rev-vdW-DF2": 1.24, "r²SCAN+rVV10": 1.25, "optB88-vdW": 1.35, "RPBE": 1.48}}, "top_above_the_free_molecule_eV": {"covered": {"rev-vdW-DF2": 1.2, "r²SCAN+rVV10": 1.25, "optB88-vdW": 1.22, "RPBE": 2.09, "range": "0.89 eV, 62% of their mean size (0.05 eV without RPBE)", "signs": "agree"}, "clean": {"rev-vdW-DF2": 0.93, "r²SCAN+rVV10": 0.93, "optB88-vdW": 0.97, "RPBE": 1.62}}, "top_above_the_products_eV": {"covered": {"rev-vdW-DF2": 2.16, "r²SCAN+rVV10": 2.25, "optB88-vdW": 2.27, "RPBE": 2.35, "range": "0.19 eV, 8% of their mean size (0.11 eV without RPBE)"}, "clean": {"rev-vdW-DF2": 2.34, "r²SCAN+rVV10": 2.49, "optB88-vdW": 2.43, "RPBE": 2.56}}, "reaction_energy_eV": {"covered": {"rev-vdW-DF2": -0.54, "r²SCAN+rVV10": -0.59, "optB88-vdW": -0.53, "RPBE": -0.4, "range": "0.19 eV, 37% of their mean size (0.06 eV without RPBE)", "signs": "agree"}, "clean": {"rev-vdW-DF2": -1.09, "r²SCAN+rVV10": -1.25, "optB88-vdW": -1.08, "RPBE": -1.08}}, "rise_of_the_top_from_the_clean_face_eV": {"rev-vdW-DF2": 0.27, "r²SCAN+rVV10": 0.32, "optB88-vdW": 0.25, "RPBE": 0.47, "range": "0.22 eV, 67% of their mean size (0.07 eV without RPBE)", "signs": "agree"}, "rates": {"about": "By transition-state theory, at kT/h over the highest in free energy of the top and the two sides, with no tunnelling, diffusion or count of equivalent paths. Where two fragments meet, a constant is per site, and is to be multiplied by both coverages. The adsorbate's atoms vibrate harmonically on a rigid slab, with imaginary modes and those under 50 cm⁻¹ raised to that, which understates the entropy of what is loosely bound. They leave out the layer's own vibrations and the entropy of its arrangements.", "°C": [200, 300, 400], "forward": {"rev-vdW-DF2_zero_point_change_to_the_top_eV": -0.02, "rev-vdW-DF2_prefactor_over_the_top_at_300_°C_per_s": "6.0e+10", "log10_rate_constant_per_s": {"rev-vdW-DF2": [-6.2, -3.3, -1.2], "r²SCAN+rVV10": [-6.6, -3.6, -1.4], "optB88-vdW": [-7.5, -4.3, -2.1], "RPBE": [-9.7, -6.1, -3.6], "range": [3.5, 2.8, 2.4], "range_without_RPBE": [1.3, 1.0, 0.9]}}, "backward": {"rev-vdW-DF2_zero_point_change_to_the_top_eV": -0.01, "rev-vdW-DF2_prefactor_over_the_top_at_300_°C_per_s": "2.1e+12", "log10_rate_constant_per_s": {"rev-vdW-DF2": [-10.5, -6.5, -3.7], "r²SCAN+rVV10": [-11.5, -7.3, -4.4], "optB88-vdW": [-11.7, -7.5, -4.6], "RPBE": [-12.5, -8.2, -5.1], "range": [2.0, 1.7, 1.4], "range_without_RPBE": [1.2, 1.0, 0.9]}}, "from_the_gas": {"about": "Of an ideal gas that is trapped at every collision, and then either leaves or takes this step, on 15 sites a nm². It assumes a free way to where the path begins, which may be a ready hole in the layer, so the real chance may be orders of magnitude lower.", "collisions_per_site_and_s_at_10_Pa": [12000.0, 11000.0, 10000.0], "log10_chance_per_collision_if_the_way_in_is_free": {"rev-vdW-DF2": [-17.0, -14.6, -12.9], "r²SCAN+rVV10": [-17.5, -15.1, -13.3], "optB88-vdW": [-17.1, -14.8, -13.0], "RPBE": [-26.4, -22.4, -19.6], "range": [9.4, 7.8, 6.7], "range_without_RPBE": [0.5, 0.5, 0.4]}}}, "in_rev-vdW-DF2": {"apart": {"SiH3CH3*": "it lies clear of the slab", "CH3*": "C to 1 Si", "SiH3*": "Si to 1 Si"}, "along_the_path": {"before": {"eV_against_the_top_on_the_structures_mesh": -1.57, "parting_C1–Si5_Å": 1.88, "bonded": "it lies clear of the slab"}, "top": {"eV_against_the_top_on_the_structures_mesh": 0.0, "parting_C1–Si5_Å": 2.22, "bonded": "C to 1 Si; Si to 1 Si"}, "after": {"eV_against_the_top_on_the_structures_mesh": -0.62, "parting_C1–Si5_Å": 2.92, "bonded": "C to 1 Si; Si to 1 Si"}}, "at_the_top": {"bonds_to_the_slab_Å": {"C1–Si(s)": [2.21], "Si5–Si(s)": [2.53]}, "own_bonds_Å": {"C1–H2": 1.09, "C1–H3": 1.1, "C1–H4": 1.1, "C1–Si5": 2.22, "Si5–H6": 1.5, "Si5–H7": 1.51, "Si5–H8": 1.5}, "bader_charge_e": -0.25, "bader_charges_e": {"C1": -0.63, "H2": 0.04, "H3": 0.04, "H4": 0.04, "Si5": 2.2, "H6": -0.66, "H7": -0.63, "H8": -0.66}, "work_function_eV": {"the_layer_alone": 4.27, "with_it": 4.2}, "wavenumbers_cm-1": "255i 91 118 136 209 220 333 352 568 599 649 740 846 921 940 1165 1362 1387 1921 2082 2119 2921 2980 3082", "to_the_nearest_spectators_Å": ["H2–H(l) 1.91", "H8–H(l) 2.20", "H4–H(l) 3.32"], "structure_Å": "C1 0.00 0.00 2.11; H2 0.48 0.98 2.17; H3 -0.43 -0.26 3.10; H4 0.73 -0.80 1.90; Si5 -2.18 0.29 1.83; H6 -2.05 1.47 2.74; H7 -3.43 0.53 1.00; H8 -2.50 -0.92 2.64; Si(s) -0.51 -0.09 -0.03; H(l) 2.33 0.76 2.60; H(l) -1.28 -2.73 2.31; H(l) 2.80 -3.32 2.52"}}, "notes": ["Some of the clean face's values are from a cell of another width.", "In RPBE the reactant lies above the free molecule at this structure, so barriers and rates from that state mean little there."], "doubts": ["Some of these results are doubtful; see the notes after them."], "notes_on_the_results": {"doubts": ["In rev-vdW-DF2 1 of 3 starts of CH3* didn't stay as they were. The lowest of those bonded to a spectator, or changed or pushed off one, 0.07 eV below the given state, which may be short-lived.", "In rev-vdW-DF2 1 of 4 starts of SiH3* didn't stay as they were. The lowest of those bonded to a spectator, or changed or pushed off one, 0.07 eV below the given state, which may be short-lived.", "The clean face's top moves distant atoms of the slab by up to 0.45 Å, so its energy may include a change of the face itself."]}, "run_times": ["a search for a fragment's layers with the learned potential PET-MAD (172 atoms): 1,796 s on 16 vCPUs (AMD EPYC).", "anneals by molecular dynamics, and relaxations with a learned potential, and not DFT (148 atoms): 67 s on one shared H100.", "relaxations with a learned potential, and not DFT (148 atoms): 3 s on one shared H100.", "rev-vdW-DF2 relaxation of a slab in our DFT code, 5 runs (148 atoms): 180 to 809 s each on 16 vCPUs (AMD EPYC, Intel Xeon).", "rev-vdW-DF2 single point on a slab in our DFT code, with a search for lower electronic states, 4 runs (148 to 156 atoms): 74 to 316 s each on 16 vCPUs (AMD EPYC, Intel Xeon).", "a search for a fragment's poses with the learned potential PET-MAD (120 atoms): 258 s on 16 vCPUs (AMD EPYC).", "a search for a step's saddles with the learned potential PET-MAD, 2 runs (120 to 156 atoms): 1,436 to 4,009 s each on 16 vCPUs (AMD EPYC, Intel Xeon).", "a search for a fragment's poses among spectators with the learned potential PET-MAD (156 atoms): 1,285 s on 16 vCPUs (Intel Xeon).", "rev-vdW-DF2 search for a saddle and its ends in our DFT code, with the learned potential PET-MAD choosing the steps (156 atoms): 1,280 s on 16 vCPUs (AMD EPYC).", "r²SCAN+rVV10 single point on a slab in our DFT code, with a search for lower electronic states, 2 runs (148 to 156 atoms): 122 to 306 s each on 16 vCPUs (AMD EPYC, Intel Xeon).", "optB88-vdW single point on a slab in our DFT code, with a search for lower electronic states, 2 runs (148 to 156 atoms): 43 to 123 s each on 16 vCPUs (AMD EPYC, Intel Xeon).", "RPBE single point on a slab in our DFT code, with a search for lower electronic states, 2 runs (148 to 156 atoms): 35 to 58 s each on 16 vCPUs (AMD EPYC, Intel Xeon).", "rev-vdW-DF2 force constants of an adsorbate by finite differences in our DFT code, 2 runs (156 atoms): 397 to 506 s each on 16 vCPUs (AMD EPYC)."]}